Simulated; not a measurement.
{"formula": "La2(CN2)3", "space_group": "R-3c", "property": "relaxed structure and formation energy", "method": {"name": "r²SCAN", "program": "dft", "known_error": "On compounds other than oxides and halides in our tests, it missed measured formation enthalpies by 0.06 eV per atom and volumes by 1.6% on average. Its competing phases and elements may have used any of our builds. Put on one zero, their energies agreed within 0.13 meV per atom in nine of ten, but about one magnetic run in fifty ended in another state."}, "notes": ["A learned potential took the relaxation's first steps, and DFT finished it. No distortion of lower symmetry was looked for, except any that an order of spins or orbitals brings, so the crystal may be unstable against one.", "The hull is built from a list of measured and predicted phases of these elements, in the same method. Most of those were relaxed by a learned potential and then loosely by DFT, which in a few left the potential's cell as it was.", "The formation energy is relative to double hcp La, graphite and N₂ molecules.", "The gap in r²SCAN is typically 20 to 30% too narrow, by our tests."], "structure": {"cell": {"a": 6.986, "c": 30.289}, "sites": [["La", "12c", 0, 0, 0.1603], ["C", "18e", 0.2794, 0, 0.25], ["N", "36f", 0.017, 0.4273, 0.9541]], "relaxed_in": "r²SCAN", "before_relaxation": {"source": "a guess, made by putting other elements into another crystal's structure, and relaxing or resizing it with learned potentials", "space_group": "R-3c", "cell": {"a": 6.99, "c": 30.286}, "sites": [["La", "12c", 0, 0, 0.1606], ["C", "18e", 0.2797, 0, 0.25], ["N", "36f", 0.0171, 0.4257, 0.9542]]}}, "values": {"formation_energy_eV_per_atom": -0.875, "energy_above_hull_meV_per_atom": 47, "cohesive_energy_eV_per_atom": 6.28, "band_gap_eV": 4.09, "gap_is_direct": false, "least_direct_gap_eV": 4.13, "density_g_per_cm3": 3.1, "volume_Å3_per_atom": 19.4, "magnetic_order": "none", "dimensions_of_bonding": 3, "is_polar": false, "nearest_neighbours_Å": {"C–N": 1.23, "La–N": 2.5}, "neighbours": {"La": "6 N (3 at 2.50 and 3 at 2.55 Å)", "C": "2 N at 1.23 Å (179° apart)", "N": "1 C at 1.23 Å and 2 La at 2.50 and 2.55 Å"}, "lowest_mixture_of_other_formulas": [{"formula": "La4C2N5", "space_group": "C2/m", "share_of_atoms": 0.5, "formation_energy_eV_per_atom": -1.165, "structure_is_from": "OQMD"}, {"formula": "N2", "space_group": "Pa-3", "share_of_atoms": 0.318, "formation_energy_eV_per_atom": -0.016, "structure_is_from": "the Materials Project"}, {"formula": "C", "share_of_atoms": 0.182}], "energy_above_that_mixture_meV_per_atom": -288}, "measured": ["Measured on La2(CN2)3 (phase not stated): formation enthalpy -229 kcal/mol (298 K).", "Measured on La2(CN2)3 (phase not stated): formation enthalpy -229 kcal/mol, or -0.903 eV/atom (298 K)."], "notes_on_the_results": {"notes": ["Through its 6 N, La shares edges with 3 La. That count leaves out C.", "The crystal lies 47 meV per atom above another structure of this formula, one built by analogy with a form of Ce₂C₃N₆, in space group C2/m. That structure has a formation energy of −0.923 eV per atom and 15.0 Å³ per atom, and is listed with 11 atoms in its primitive cell. On its own mesh of k-points, that structure's gap is 3.0 eV in r²SCAN.", "The relaxed crystal is itself among the listed phases, one built by analogy with a form of Y₂C₃N₆.", "No moments survive from a start with parallel spins.", "The band gap is indirect, from the zone-boundary point k = (0, 0, 1.5) to Γ. The least direct gap lies at Γ. Here k is in the reciprocal axes of the conventional cell."]}, "run_times": {"relaxation_and_ground_state": ["The learned potential PET-MAD, first guess at the structure, which DFT may not use (22 atoms): 18 s on 4 vCPUs (AMD EPYC).", "r²SCAN single point, 2 runs (22 atoms): 12 s (25 k-points, spin-polarised) and 15 s (108 k-points) on 4 vCPUs (AMD EPYC).", "r²SCAN relaxation (22 atoms, 25 k-points, 4 steps): 13 s on 4 vCPUs (AMD EPYC).", "r²SCAN single point with band energies (22 atoms, 25 k-points, bands at 40 k-points): 8 s on 16 vCPUs (AMD EPYC).", "r²SCAN single point with band energies (22 atoms, 25 k-points, bands at 17 k-points): 14 s on 4 vCPUs (AMD EPYC).", "Together these used 6.9 vCPU-minutes."]}}